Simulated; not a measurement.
{"formula": "Li2AcInS4", "space_group": "I-42m", "property": "electric field gradients and quadrupole couplings", "method": {"name": "r²SCAN", "program": "dft", "known_error": "In our tests on 74 crystals, 83 quadrupole couplings of various elements lay typically 10% from the measured ones, and within 25% four times in five, though small ones can be far off."}, "notes": ["The gradients are for atoms at rest. Vzz is the tensor's principal value of largest size. A coupling is the size of eQVzz/h, for the isotope's tabulated quadrupole moment Q (Stone, IAEA, INDC(NDS)-0833, 2021).", "Spin–orbit coupling is left out, which can move the gradients at and beside In. In our tests it moved some heavy elements' by next to nothing, and Bi's in Bi₂Se₃ by over half.", "We haven't compared a gradient at Ac with measurement, so the known error doesn't cover it.", "The remaining notes are on the crystal's structure and ground state.", "The gap in r²SCAN is typically 20 to 30% too narrow, by our tests."], "values": {"sites": {"Li": {"Vzz_1e21_V_per_m2": 0.24, "asymmetry": 0.0, "isotope": "7Li", "quadrupole_coupling_size_MHz": 0.237, "highest_NQR_line_MHz": 0.118}, "In": {"Vzz_1e21_V_per_m2": 0.78, "asymmetry": 0.0, "Vzz_axis": "along c", "isotope": "115In", "quadrupole_coupling_size_MHz": 14.5, "highest_NQR_line_MHz": 2.41}, "Ac": {"Vzz_1e21_V_per_m2": -2.22, "asymmetry": 0.0}, "S": {"Vzz_1e21_V_per_m2": 7.53, "asymmetry": 0.41, "isotope": "33S", "quadrupole_coupling_size_MHz": 12.6, "highest_NQR_line_MHz": 6.49}}}, "structure": {"cell": {"a": 6.748, "c": 7.817}, "sites": [["Li", "4d", 0, 0.5, 0.25], ["In", "2a", 0, 0, 0], ["Ac", "2b", 0, 0, 0.5], ["S", "8i", 0.2117, 0.2117, 0.1793]], "relaxed_in": "r²SCAN", "starting_structure": "a calculated one from the Alexandria database"}, "ground_state": {"method": "r²SCAN", "program": "dft", "energy_above_hull_meV_per_atom": 23, "magnetic_order": "none"}, "notes_on_the_results": {"notes": ["By Löwdin's projections, In's p orbital along the axis of Vzz holds 0.53 electrons, and the two across it 0.53 each on average. These counts move charge from anions to cations, so they compare only between sites with like neighbours, and to about 0.03 electron. In our tests an imbalance of under 0.2 electron followed the gradient poorly."]}, "run_times": {"this_property": ["r²SCAN single point with electric field gradients (8 atoms, 6×6×6 k-mesh): 16 s on 4 vCPUs (Intel Xeon).", "r²SCAN single point (8 atoms, 6×6×6 k-mesh): 22 s on 4 vCPUs (Intel Xeon).", "Together these used 2.5 vCPU-minutes."]}}